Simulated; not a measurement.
{"formula": "VNi4Al3", "space_group": "P4/mmm", "property": "plasma frequency and Fermi velocity", "method": {"name": "r²SCAN", "program": "The DFT code and BoltzTraP2 26.3.1", "known_error": "In our tests on 28 metals, its plasma frequencies missed the measured ones by 13% in the median and were mostly too high, most of all in the magnets Fe and FeSn, at 1.7 and 2.6 times the measured."}, "notes": ["BoltzTraP2 interpolated the bands from 115 irreducible k-points. The sums over the Fermi surface are at 300 K, without spin–orbit coupling. The plasma frequency is Drude's, unscreened. All electrons are taken to have one mean free path λ, which isn't calculated. Correlations that make electrons heavier are left out.", "These are the figures of the magnetic order that is given, and can change much with that order."], "caution": "The crystal's structure or ground state is in some doubt; see the notes after the results.", "values": {"plasma_frequency_eV": 3.54, "rms_fermi_velocity_1e5_m_per_s": 3.33, "resistivity_times_mean_free_path_1e-16_ohm_m2": 14.0, "lowest_plasma_frequency_eV": 3.54, "highest_plasma_frequency_eV": 3.55, "resistivity_times_mean_free_path_along_best_axis_1e-16_ohm_m2": 13.6, "resistivity_times_mean_free_path_along_worst_axis_1e-16_ohm_m2": 14.2}, "structure": {"cell": {"a": 4.101, "c": 5.644}, "sites": [["V", "1a", 0, 0, 0], ["Ni", "4i", 0, 0.5, 0.2409], ["Al", "1b", 0, 0, 0.5], ["Al", "1c", 0.5, 0.5, 0], ["Al", "1d", 0.5, 0.5, 0.5]], "relaxed_in": "r²SCAN", "starting_structure": "a calculated one from the Alexandria database"}, "ground_state": {"method": "r²SCAN", "program": "dft", "energy_above_hull_meV_per_atom": 30, "magnetic_order": "antiferromagnetic", "kind_of_order_is_decided_in_this_method": false}, "notes_on_the_results": {"notes": ["The plasma frequency is 3.54 eV in the ab plane and 3.55 along c, with a root mean square of 3.54. On their own k-mesh, these sums have 0.51 states per eV and atom at the Fermi level.", "The resistivity times λ is 14.2 × 10⁻¹⁶ Ω m² in the ab plane and 13.6 along c, with a harmonic mean of 14.0.", "The remaining notes are on the crystal's structure and ground state.", "The magnetic order is undecided, since the lowest states are too close to rank with confidence. Only some starts reach its moments, and DFT often gives such a metal moments that the real one lacks, so this one's may not be real."]}, "run_times": {"this_property": ["r²SCAN single point with band energies, 3 runs (16 atoms, 432 k-points, spin-polarised): from 19 s (bands at 50 k-points) to 52 s (bands at 320 k-points) on 16 vCPUs (AMD EPYC), summing to 94 s.", "BoltzTraP2, band interpolation and Boltzmann transport, 2 runs (16 atoms, 22 bands): 5 s (50 irreducible k-points) and 6 s (115 irreducible k-points) on 4 vCPUs (Intel Xeon).", "Together these used 26 vCPU-minutes."]}}